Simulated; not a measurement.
{"formula": "La4RuGa", "space_group": "C2/c", "property": "magnetic ground state among collinear orders", "method": {"name": "r²SCAN", "program": "dft", "known_error": "On metals with no moment on V to Ni or in an f shell in our tests, it told rightly whether a magnet has a net moment or is an antiferromagnet in 4 of 7, gave moments to 7 of 18 that have no magnetic order, and made weak magnets' moments several times too large. Its competing phases and elements may have used any of our builds. Put on one zero, their energies agreed within 0.13 meV per atom in nine of ten, but about one magnetic run in fifty ended in another state."}, "notes": ["The moments are spins alone, and a site's is that within a sphere whose radius is about 0.4 of its atom's shortest bond.", "A label such as La1 counts that element's sites, in the structure's order.", "The polarisation is averaged over about 0.1 eV."], "caution": "Some of these results are doubtful; see the notes after them.", "values": {"magnetic_order": "ferromagnetic", "kind_of_order_is_decided_in_this_method": false, "net_moment_μB_per_formula_unit": 1.07, "magnetisation_T": 0.069, "site_moments_μB": {"La1": 0.12, "La2": 0.03, "Ru": 0.11, "Ga": -0.04}, "spin_polarisation_at_fermi_level_percent": 10, "list_of_orders": [{"order": "parallel spins", "energy_meV_per_magnetic_atom": 0}, {"order": "no moments", "energy_meV_per_magnetic_atom": 12.1}]}, "structure": {"cell": {"a": 9.05, "b": 14.249, "c": 6.396, "beta": 119.32}, "sites": [["La", "8f", 0.1197, 0.1835, 0.0802], ["La", "8f", 0.222, 0.436, 0.3265], ["Ru", "4e", 0, 0.0048, 0.25], ["Ga", "4e", 0, 0.6253, 0.25]], "relaxed_in": "r²SCAN", "starting_structure": "a calculated one from the Alexandria database"}, "ground_state": {"method": "r²SCAN", "program": "dft", "energy_above_hull_meV_per_atom": 36}, "notes_on_the_results": {"notes": ["By their coarse meshes of k-points, the list's energies can be several meV off.", "The magnetic order is undecided, since a rougher run with opposed spins, which are slight within the atomic spheres, ended near or below parallel spins and wasn't followed up. The values are for the lowest of the other states. DFT often gives a metal weak moments that the real one lacks, so this one's may not be real.", "No state is clearly lower than this one, of those found from seven collinear starts. The list's distances and energies, per magnetic atom, are from rougher runs with fewer k-points, on the structure relaxed from parallel spins. With the two compared states relaxed and with the full k-points, the best other state lies 8.1 meV per magnetic atom higher. One rougher run, whose opposed spins are slight within the atomic spheres, ended 1.0 meV per magnetic atom above parallel spins, and isn't counted among the other states. So parallel spins may lead by less or not at all. The atoms that count as magnetic here are half of the La and all of the Ru."]}}